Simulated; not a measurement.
{"formula": "Na2Ni2TeO6", "space_group": "C2/m", "property": "effective masses", "method": {"name": "r²SCAN+U without spin–orbit coupling or phonons, as the bare bands' conductivity masses, averaged over each edge's carriers at 300 K", "program": "The DFT code and BoltzTraP2 26.3.1"}, "notes": ["A carrier's mass is the harmonic mean over directions.", "The distance to the next band is the least at one k-point, among the states within 0.1 eV of the edge.", "The moments are held in their order, which a real crystal may have lost at 300 K. Another order, even of nearly the same energy, can halve or double a heavy mass.", "Values are capped at 50 mₑ. A heavier mass is only rough, and the interpolation's noise can make it far too light.", "These masses can depend strongly on the U, and with the same U two codes differed by a quarter in one of our tests. Real carriers in such a crystal may hop as small polarons, which are left out.", "The remaining notes are on the crystal's structure and ground state.", "In our tests on oxides of divalent Mn or Ni, the gap in r²SCAN with a U was mostly too narrow, by up to 1.8 eV.", "r²SCAN+U can choose the wrong magnetic order, or give one to a crystal that really has none."], "caution": "Some of these results are doubtful; see the notes after them.", "values": {"electron_mass_mₑ": 0.49, "electron_masses_by_direction_mₑ": {"along b": 0.46, "at 2° from a": 0.47, "at 2° from the normal to the ab plane": 0.57}, "electron_density_of_states_mass_mₑ": 0.48, "effective_density_of_conduction_states_at_300_K_per_cm3": 8.5e+18, "distance_to_the_next_conduction_band_of_its_spin_eV": 1.14, "hole_mass_mₑ": 9.0, "hole_masses_by_direction_mₑ": {"along b": 3.6, "along a": 20, "normal to the ab plane": "over 50"}, "hole_density_of_states_mass_mₑ": 12, "effective_density_of_valence_states_at_300_K_per_cm3": 1.1e+21, "distance_to_the_next_valence_band_of_its_spin_eV": 0.0}, "structure": {"cell": {"a": 5.275, "b": 8.986, "c": 5.758, "beta": 109.59}, "sites": [["Na", "4g", 0, 0.1785, 0], ["Ni", "4h", 0, 0.3351, 0.5], ["Te", "2c", 0, 0, 0.5], ["O", "4i", 0.2357, 0, 0.3044], ["O", "8j", 0.2234, 0.1583, 0.6958]], "relaxed_in": "r²SCAN+U (U = 2.4 eV on Ni)", "starting_structure": "a calculated one from the Open Quantum Materials Database"}, "ground_state": {"method": "r²SCAN+U", "program": "dft", "energy_above_hull_meV_per_atom": 0, "magnetic_order": "antiferromagnetic"}, "notes_on_the_results": {"notes": ["Holes: 3.59 mₑ along b, 19.8 along a and 290 normal to the ab plane, with a harmonic mean of 9.01. Their density-of-states mass, with all bands and valleys, is 12.3 mₑ. At the edge's own wavevector, the next band of its spin lies 0.12 eV lower. Among the states within 0.1 eV of the edge, that vertical distance falls to zero.", "The magnetic cell is twice as large as the crystal's primitive cell. That folds the bands, so the next band can be the same one, brought from another wavevector."], "on_the_method": {"known_error": "We have no test on magnets or on bands as narrow as its holes', whose masses depend strongly on the functional and the U, and whose real carriers often hop as small polarons."}}, "run_times": {"this_property": ["r²SCAN+U single point with band energies, 5 runs (22 atoms, 147 k-points, spin-polarised): from 17 s (bands at 66 k-points) to 88 s (bands at 320 k-points) on 16 vCPUs, summing to 4.9 min.", "BoltzTraP2, band interpolation and Boltzmann transport (22 atoms, 10 bands, 461 irreducible k-points): 6 s on 4 vCPUs (AMD EPYC).", "Together these used 79 vCPU-minutes."]}}